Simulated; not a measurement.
{"formula": "Sr6Rh5O15", "space_group": "R32", "property": "magnetic ground state among collinear orders", "method": {"name": "r²SCAN", "program": "dft", "known_error": "On insulators without a U in our tests, it told rightly whether a magnet has a net moment or is an antiferromagnet in 124 of 135, missed measured ordered moments by 0.4 μB on average, and gave an order to 9 of 22 that really have none. Its competing phases and elements may have used one too. Put on one zero, their energies agreed within 0.13 meV per atom in nine of ten, but about one magnetic run in fifty ended in another state."}, "notes": ["The moments are spins alone, and a site's is that within a sphere whose radius is about 0.4 of its atom's shortest bond. That holds only a third to three quarters of a 4d or 5d ion's spin.", "A label such as Rh1 counts that element's sites, in the structure's order."], "caution": "Some of these results are doubtful; see the notes after them.", "structure": {"cell": {"a": 9.666, "c": 13.062}, "sites": [["Sr", "9d", 0.6443, 0, 0], ["Sr", "9e", 0.3187, 0, 0.5], ["Rh", "3a", 0, 0, 0], ["Rh", "6c", 0, 0, 0.2083], ["Rh", "6c", 0, 0, 0.4029], ["O", "9e", 0.8361, 0, 0.5], ["O", "18f", 0.0177, 0.1744, 0.6917], ["O", "18f", 0.043, 0.872, 0.1073]], "relaxed_in": "r²SCAN", "starting_structure": "a calculated one from the Materials Project"}, "values": {"magnetic_order": "antiferromagnetic", "kind_of_order_is_decided_in_this_method": true, "net_moment_μB_per_formula_unit": 0.0, "site_moments_μB": {"Rh1": [0.49, -0.49], "Rh2": [0.28, -0.28], "Rh3": [0.19, -0.19], "O3": [0.1, -0.1, 0.06, -0.06, 0.02, -0.02]}, "list_of_orders": [{"order": "spins opposed in 1/3 of the Rh2–Rh2 pairs at 5.70 Å (0.3 μB on only 3/5 of the Rh)", "energy_meV_per_magnetic_atom": -19.5}, {"order": "parallel spins (0.3 μB on only 2/5 of the Rh)", "energy_meV_per_magnetic_atom": -1.1}, {"order": "parallel spins (0.4 μB on only 1/5 of the Rh)", "energy_meV_per_magnetic_atom": 0}]}, "ground_state": {"method": "r²SCAN", "program": "dft", "energy_above_hull_meV_per_atom": 0}, "notes_on_the_results": {"notes": ["By their coarse meshes of k-points, the list's energies can be several meV off.", "Spins are parallel out to 5.44 Å, and opposed in 1/3 of the Rh2–Rh2 pairs at 5.69 Å and in 1/3 of the Rh1–Rh2 pairs at 5.81 Å. That leaves out the Rh atoms with smaller moments. The spins form (101) layers 1.5 to 4.1 Å apart, three up and three down.", "This is the lowest state found from 17 collinear starts. The list's distances and energies, per magnetic atom, are from rougher runs with fewer k-points, on the structure relaxed from parallel spins. The order that ends lowest has all of Rh3–Rh3 at 2.49 Å and 1/3 of Rh2–Rh2 at 5.70 Å opposed. With the two compared states relaxed and with the full k-points, this state lies 6.4 meV per magnetic atom below parallel spins. The list leaves out further states, from +3.3 up. In the list, the states at −1.1 and 0 are metals. The atoms that count as magnetic here are 3/5 of the Rh.", "The starting structure's symmetry leaves electrons in a partly filled degenerate level, which this order's lower symmetry splits. Parallel spins weren't found with the same distortion, so the small difference between the two may hold more than a coupling of the spins.", "In its magnetic order, a distortion shifts atoms by up to 0.04 Å, which is averaged out in the structure that is given. Before that averaging, Rh1 has 6 O (2 at 2.01, 2 at 2.06 and 2 at 2.07 Å).", "Without a U, the gap in r²SCAN of a compound with moments on an open d shell can be several times too narrow.", "The ground state leaves out spin–orbit coupling, which is strong on Rh, and can change or remove the moments, and with them the order and any gap."]}}